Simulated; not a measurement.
{"formula": "Zn11InGa", "space_group": "C2/m", "property": "orbital make-up of the electronic states", "method": {"name": "r²SCAN, with Löwdin's projections of the states", "program": "our DFT code", "known_error": "In our tests on 61 crystals, our DFT code and VASP agreed within 0.05 eV on a centre and 1 point on a share nine times in ten, but another choice of orbitals often changes a share by 10 to 60% of itself, and typically moves a centre by 0.1 eV, or by 0.3 for an early metal's d and 0.7 for a metal's p."}, "notes": ["Our DFT code projects the states on free atoms' orbitals, made orthogonal by Löwdin's method, and our own script averages over energy, so counts and shares are approximate.", "A shell's centre is the mean energy of the middle 80% of its filled states, over all its element's atoms, and its marks are the means around their 10% and 90% points. Its count includes its share of the bonds, so a formally empty shell has one too.", "In our tests against measurement (in arXiv:1505.05245 and arXiv:2007.11150), r²SCAN put the d states of Zn and Cd 1.6 to 3.2 eV too high.", "Energies are from the Fermi level, and states are counted down to −17 eV. A shell may have gaps between its marks, so its centre is a mean and needn't be a level. Weight in a distant band can pull a mark far out, and the centre too.", "Densities of states are of both spins, and are converged to about 5%, except beside narrow peaks and in dips. Those at the Fermi level are averaged over about 0.1 eV, so beside a steep edge they take in its tail.", "These states are calculated without spin–orbit coupling, which would split In 5p."], "caution": "Some of these results are doubtful; see the notes after them.", "values": {"filled_shells": {"Zn 3d": {"electrons_per_atom": 10.0, "centre_eV": -7.91, "lower_mark_eV": -8.6, "upper_mark_eV": -7.4}, "In 5s": {"electrons_per_atom": 1.7, "centre_eV": -4.99, "lower_mark_eV": -8.8, "upper_mark_eV": -1.2}, "In 5p": {"electrons_per_atom": 2.7, "centre_eV": -3.73, "lower_mark_eV": -8.4, "upper_mark_eV": -0.9}, "Ga 4s": {"electrons_per_atom": 1.6, "centre_eV": -6.46, "lower_mark_eV": -10.1, "upper_mark_eV": -1.7}, "Ga 4p": {"electrons_per_atom": 3.2, "centre_eV": -3.95, "lower_mark_eV": -8.3, "upper_mark_eV": -0.8}}, "states_at_the_fermi_level_per_eV_per_atom": 0.27, "mean_states_per_eV_per_atom_in_ranges_from_the_fermi_level": {"−1.5 to 0 eV": 0.28, "−0.3 to 0 eV": 0.26, "0 to 0.3 eV": 0.3, "0 to 1.5 eV": 0.3}, "shares_at_the_fermi_level_percent": {"Ga 4p": 11, "In 5p": 8, "In 5s": 4, "Zn 3d": 2, "Ga 4s": 2, "the rest": 73}, "states_at_the_fermi_level_per_eV_per_atom_of_its_element": {"Zn 3d": 0.007, "In 5s": 0.14, "In 5p": 0.26, "Ga 4s": 0.08, "Ga 4p": 0.39}}, "structure": {"cell": {"a": 5.882, "b": 11.605, "c": 6.994, "beta": 117.83}, "sites": [["Zn", "2a", 0, 0, 0], ["Zn", "4f", 0.25, 0.25, 0.5], ["Zn", "8j", 0.1171, 0.3871, 0.7242], ["Zn", "8j", 0.1401, 0.174, 0.8474], ["In", "2c", 0, 0, 0.5], ["Ga", "2b", 0, 0.5, 0]], "relaxed_in": "r²SCAN", "starting_structure": "a calculated one from the Alexandria database"}, "ground_state": {"method": "r²SCAN", "program": "our DFT code", "energy_above_hull_meV_per_atom": 91, "magnetic_order": "none"}, "notes_on_the_results": {"notes": ["Within 1.5 eV of the Fermi level the density of states, per eV and atom and averaged over about 0.1 eV, is highest (0.32) at +0.95 eV. Within 1.5 eV of the Fermi level it is lowest (0.26) at −0.20 eV.", "The rest of the states lies in shells that aren't named, such as most elements' outer s, or in no orbital, as between the atoms. At the Fermi level it is so large that the named shells are a poor description. Most metals' empty p shells aren't projected on, so their neighbours' counts and shares take in part of that weight."]}, "run_times": {"this_property": ["Our DFT code, r²SCAN single point with density of states (13 atoms, 294 k-points, 2,156-point k-mesh for the density of states): 50 s on 16 vCPUs (AMD EPYC)."]}}